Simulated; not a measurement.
{"material": "amorphous Dy₀.₆Al₀.₄O₁.₅ on monolayer WS₂", "family": "amorphous insulators on monolayer channels", "design": {"channel": "WS2", "host": "Dy", "guest": "Al", "share": 0.4, "nitrogen": 0}, "what": "one periodic stack of amorphous Dy₀.₆Al₀.₄O₁.₅ and monolayer WS₂, with two interfaces", "formula": "Al19Dy29W12H8O76S24", "method": "A stack is periodic, with one perfect trigonal prismatic sheet of 12 formula units between the two faces of a film of the insulator. The film was melted and quenched alone by the learned potential PET-MAD, with every mass set to 25 u, and four hydrogens on each face, which extra anions balance (two H₂O in an oxide). Restraints kept it within 21 Å, the anions apart, and each hydrogen on an anion near its face. That potential, with D3's dispersion, laid the sheet on the film and set the stack's height. Then r²SCAN+rVV10 relaxed its atoms for up to about eight steps at Γ, and r²SCAN at one other k-point lined up the sheet and the film's middle by the potentials at their atoms. The insulator's edges are medians over 6 cells of the glass alone, which PET-MAD quenched and r²SCAN relaxed. They are from PBE0 with 1/ε∞ of exact exchange, in one snapshot of PET-MAD's zero-point and 300 K vibrations. The sheet is cut from the 2H crystal, as r²SCAN+rVV10 relaxes that. Its edges are the free sheet's in HSE06, each moved as spin–orbit coupling moves r²SCAN's. The code is our DFT code, but for the crystal, the spin–orbit shifts and the glass's ε∞, which are VASP's.", "check_against_measurements": {"summary": "This method failed its check, against 20 barriers for holes by photoemission on MoS₂ and WS₂ of one or more layers. A change of insulator was 1.31 eV off (root mean square), where 0.5 was allowed and predicting no change gives 1.28. The values were 1.0 eV off, and the worst, one each of TiO₂ and ZnO, 2.5 eV. Three changes of channel on silica were 0.95 eV off, against 0.57. Six conduction edges by internal photoemission were from 0.4 eV too low to 1.4 eV too high. These figures are from before hydrogen was tethered to the anions in the melt. The channel's gap, which the barrier for electrons subtracts, is unchecked, as are the density, the permittivity and the bonds.", "properties": {}}, "known_limit": "Where our DFT code holds a lanthanide's 4f shell in the core, it uses pslibrary's PAW files with an added f projector. That projector was set by agreement with VASP, so a repeat in VASP isn't wholly independent.", "caveats": ["The barriers rest on the dipoles of the film's faces, which the potential and the assumed amount of hydrogen set, and the standard errors leave that out. The potential feels no long-range field, and nothing keeps a film unpolarised. So a stack's barriers are for the film's middle, between faces whose own can differ by 2 eV. An insulator that is grown on a sheet may meet it quite differently, and its screening of the sheet's gap isn't included.", "A stack has a gap if r²SCAN gives it over 0.3 eV at its one k-point. The others are averaged in, and the mean is unsound if they are the majority.", "The learned potential treated Dy as Y. DFT has Dy with its 4f shell in the core, so the edges leave out any 4f levels.", "By our own rule, a cell is partly crystallised if its cations' strongest Bragg peak is over half a perfect crystal's. Glassy ones have 0.15 to 0.4 of it, and some lie between.", "The hybrid's gaps of these glasses can miss those of real films by about 2 eV either way. Silica's is 9.9 eV against a measured 8.9 (Afanas'ev and Stesmans, 2000).", "The quick quench leaves defects in some films, such as molecules of water, or silicon with under four anions."], "this_stack": {"electron_barrier_ev": 2.642, "hole_barrier_ev": 1.525, "r2scan_gap_at_one_k_point_ev": 2.089}, "mean_of_all_stacks": {"electron_barrier_ev": 2.93, "hole_barrier_ev": 1.237, "percent_with_a_gap": 100.0}, "partly_crystallised": false, "strongest_bragg_peak_of_the_cations": 0.34, "closest_pair_across_without_hydrogen": {"atoms": "S–O", "angstrom": 2.84}, "hydrogens_on_no_anion": 0, "oxygens_with_two_or_more_hydrogens": 0, "quench_ps": 14.7, "structure_from_learned_potential": {"lattice_angstrom": [[10.97, 0.0, 0.0], [-5.485, 9.5, 0.0], [0.0, 0.0, 25.429]], "sites_fractional": [["W", 0.1692, 0.6436, 0.0494], ["S", 0.8377, 0.3112, 0.9894], ["S", 0.837, 0.3124, 0.1122], ["W", 0.3379, 0.9788, 0.0501], ["S", 0.003, 0.6451, 0.9884], ["S", 0.0044, 0.6455, 0.1114], ["W", 0.1713, 0.1447, 0.0522], ["S", 0.8367, 0.8128, 0.9892], ["S", 0.8369, 0.811, 0.112], ["W", 0.3364, 0.4774, 0.051], ["S", 0.0068, 0.1453, 0.9911], ["S", 0.0031, 0.1447, 0.1131], ["W", 0.5042, 0.8106, 0.0494], ["S", 0.1698, 0.476, 0.9891], ["S", 0.1701, 0.4793, 0.1124], ["W", 0.5041, 0.3115, 0.0507], ["S", 0.171, 0.9795, 0.9897], ["S", 0.171, 0.9764, 0.1123], ["W", 0.6704, 0.6447, 0.0501], ["S", 0.3358, 0.3099, 0.9903], ["S", 0.3389, 0.3124, 0.1129], ["W", 0.8377, 0.9784, 0.0513], ["S", 0.5025, 0.642, 0.9887], ["S", 0.5046, 0.6459, 0.1115], ["W", 0.6705, 0.1459, 0.051], ["S", 0.3381, 0.8125, 0.9879], ["S", 0.3373, 0.8097, 0.1096], ["W", 0.8376, 0.4787, 0.0503], ["S", 0.5048, 0.1458, 0.989], ["S", 0.5034, 0.1447, 0.112], ["W", 0.0037, 0.8112, 0.0504], ["S", 0.6702, 0.4779, 0.9889], ["S", 0.6711, 0.4793, 0.1117], ["W", 0.0042, 0.3116, 0.0513], ["S", 0.6715, 0.9801, 0.9902], ["S", 0.6689, 0.9773, 0.1118], ["Dy", 0.604, 0.7222, 0.5871], ["O", 0.8781, 0.4033, 0.8409], ["Al", 0.6114, 0.5029, 0.4454], ["O", 0.2609, 0.2544, 0.5972], ["O", 0.0891, 0.95, 0.6256], ["O", 0.6162, 0.8259, 0.8893], ["Dy", 0.4805, 0.2084, 0.8144], ["O", 0.4304, 0.3604, 0.8673], ["O", 0.1579, 0.4707, 0.6496], ["O", 0.5747, 0.1407, 0.754], ["Dy", 0.1631, 0.0422, 0.5474], ["Dy", 0.8191, 0.9187, 0.8415], ["Al", 0.8301, 0.0651, 0.6486], ["O", 0.5508, 0.2813, 0.2791], ["Dy", 0.1114, 0.8685, 0.8014], ["O", 0.9561, 0.9216, 0.7707], ["Dy", 0.4072, 0.9214, 0.5867], ["Dy", 0.7236, 0.0783, 0.4287], ["Dy", 0.4679, 0.4661, 0.7208], ["Dy", 0.5024, 0.6052, 0.8614], ["O", 0.7106, 0.3336, 0.5976], ["Al", 0.0855, 0.7895, 0.6329], ["Al", 0.3531, 0.8307, 0.4356], ["O", 0.9239, 0.8355, 0.2807], ["O", 0.3609, 0.9373, 0.219], ["O", 0.8876, 0.2073, 0.6023], ["O", 0.7172, 0.0571, 0.6998], ["O", 0.9096, 0.6502, 0.6296], ["Dy", 0.052, 0.2924, 0.7348], ["O", 0.2477, 0.0538, 0.2773], ["Dy", 0.5763, 0.7996, 0.7163], ["Al", 0.6995, 0.0901, 0.767], ["Al", 0.3152, 0.6384, 0.6406], ["Al", 0.4169, 0.6203, 0.4857], ["O", 0.9644, 0.5686, 0.4672], ["Dy", 0.4686, 0.7052, 0.3396], ["O", 0.0924, 0.9485, 0.369], ["O", 0.0592, 0.1558, 0.5221], ["O", 0.9446, 0.2611, 0.439], ["O", 0.9261, 0.6409, 0.3668], ["Dy", 0.8221, 0.4283, 0.4057], ["O", 0.2183, 0.0292, 0.4632], ["O", 0.8765, 0.3726, 0.7197], ["Dy", 0.7739, 0.7052, 0.3349], ["Al", 0.316, 0.8089, 0.2667], ["O", 0.8713, 0.1716, 0.794], ["Al", 0.2824, 0.6396, 0.793], ["O", 0.3738, 0.6822, 0.4261], ["Al", 0.2155, 0.1013, 0.4018], ["Al", 0.7188, 0.8031, 0.451], ["O", 0.3896, 0.6928, 0.5738], ["O", 0.1155, 0.5082, 0.773], ["O", 0.6261, 0.9157, 0.7907], ["O", 0.188, 0.722, 0.6087], ["O", 0.9788, 0.4605, 0.5613], ["O", 0.0348, 0.7888, 0.5303], ["O", 0.5909, 0.769, 0.4993], ["O", 0.4799, 0.3063, 0.6689], ["O", 0.45, 0.8893, 0.3141], ["Al", 0.309, 0.8978, 0.717], ["Al", 0.818, 0.2301, 0.8532], ["O", 0.3089, 0.4734, 0.3482], ["O", 0.7706, 0.6758, 0.4569], ["Al", 0.9395, 0.4803, 0.7802], ["O", 0.6222, 0.0505, 0.6043], ["Dy", 0.2402, 0.1342, 0.6821], ["O", 0.5701, 0.6062, 0.2997], ["Dy", 0.4738, 0.1452, 0.4712], ["O", 0.7148, 0.6864, 0.8341], ["O", 0.6794, 0.1504, 0.5014], ["Al", 0.0051, 0.1444, 0.4583], ["Dy", 0.1742, 0.4386, 0.2832], ["Dy", 0.4523, 0.387, 0.3235], ["O", 0.4896, 0.9937, 0.4157], ["O", 0.065, 0.4905, 0.3504], ["O", 0.4645, 0.6102, 0.6566], ["O", 0.8607, 0.9751, 0.4529], ["O", 0.2905, 0.0454, 0.7563], ["O", 0.6309, 0.1353, 0.8518], ["O", 0.2561, 0.3016, 0.2653], ["O", 0.701, 0.6781, 0.7249], ["O", 0.9163, 0.6296, 0.7778], ["O", 0.454, 0.4938, 0.46], ["O", 0.6689, 0.8069, 0.3852], ["Dy", 0.9547, 0.4784, 0.6451], ["Dy", 0.5025, 0.103, 0.3339], ["O", 0.3845, 0.7936, 0.6815], ["O", 0.1481, 0.2138, 0.4136], ["O", 0.1193, 0.8125, 0.7026], ["O", 0.5968, 0.4269, 0.778], ["Dy", 0.9071, 0.8441, 0.6933], ["O", 0.8692, 0.1282, 0.8918], ["O", 0.2514, 0.3009, 0.7329], ["Al", 0.7424, 0.6012, 0.7817], ["O", 0.0119, 0.9109, 0.8719], ["Dy", 0.4888, 0.3375, 0.5857], ["O", 0.3767, 0.0202, 0.6606], ["O", 0.3047, 0.8115, 0.7799], ["O", 0.7532, 0.8784, 0.6414], ["O", 0.4014, 0.1207, 0.5517], ["Dy", 0.8292, 0.5568, 0.541], ["O", 0.3937, 0.191, 0.3826], ["O", 0.646, 0.3814, 0.478], ["O", 0.1522, 0.7737, 0.2956], ["Dy", 0.1493, 0.6457, 0.525], ["O", 0.7066, 0.2163, 0.3724], ["O", 0.1913, 0.7647, 0.4047], ["O", 0.4256, 0.6148, 0.7709], ["O", 0.6427, 0.4767, 0.3794], ["Al", 0.093, 0.9047, 0.3015], ["O", 0.6351, 0.5552, 0.565], ["Dy", 0.6012, 0.1864, 0.673], ["Dy", 0.1733, 0.4307, 0.4171], ["O", 0.9935, 0.1093, 0.6798], ["O", 0.306, 0.6455, 0.264], ["Dy", 0.0222, 0.7943, 0.4429], ["O", 0.3371, 0.8573, 0.5022], ["O", 0.3214, 0.9959, 0.8626], ["O", 0.2307, 0.498, 0.5022], ["Dy", 0.4782, 0.8974, 0.8584], ["Al", 0.0906, 0.6631, 0.351], ["Al", 0.7405, 0.2011, 0.5667], ["Dy", 0.1159, 0.334, 0.5739], ["O", 0.3352, 0.6637, 0.8593], ["H", 0.2358, 0.205, 0.2592], ["H", 0.2844, 0.0307, 0.246], ["H", 0.5404, 0.2685, 0.2416], ["H", 0.3601, 0.9182, 0.1821], ["H", 0.2911, 0.0099, 0.8965], ["H", 0.3672, 0.3135, 0.8963], ["H", 0.0282, 0.8972, 0.9079], ["H", 0.8225, 0.0966, 0.9256]]}, "structure_after_r2scan": {"lattice_angstrom": [[10.97, 0.0, 0.0], [-5.485, 9.5, 0.0], [0.0, 0.0, 25.429]], "sites_fractional": [["W", 0.185, 0.6046, 0.0494], ["S", 0.8523, 0.2738, 0.9899], ["S", 0.8529, 0.2729, 0.1126], ["W", 0.3526, 0.9385, 0.05], ["S", 0.018, 0.6046, 0.988], ["S", 0.0202, 0.6063, 0.112], ["W", 0.1851, 0.105, 0.0506], ["S", 0.8516, 0.772, 0.9882], ["S", 0.8518, 0.7707, 0.1119], ["W", 0.3518, 0.4379, 0.0501], ["S", 0.0193, 0.1053, 0.9888], ["S", 0.0189, 0.1051, 0.1125], ["W", 0.5194, 0.7711, 0.0494], ["S", 0.1846, 0.4372, 0.988], ["S", 0.1858, 0.439, 0.1118], ["W", 0.519, 0.2719, 0.0503], ["S", 0.1856, 0.9387, 0.9885], ["S", 0.1847, 0.938, 0.1114], ["W", 0.685, 0.6047, 0.0498], ["S", 0.3515, 0.2704, 0.9887], ["S", 0.3522, 0.2718, 0.1122], ["W", 0.8527, 0.9385, 0.0506], ["S", 0.5179, 0.6037, 0.9875], ["S", 0.5188, 0.6048, 0.1115], ["W", 0.6859, 0.1054, 0.0512], ["S", 0.3528, 0.7724, 0.9876], ["S", 0.3531, 0.7698, 0.1104], ["W", 0.8523, 0.4399, 0.0508], ["S", 0.5205, 0.1055, 0.9885], ["S", 0.5183, 0.1052, 0.1121], ["W", 0.0184, 0.7712, 0.05], ["S", 0.6857, 0.4381, 0.9884], ["S", 0.6848, 0.439, 0.1122], ["W", 0.019, 0.2716, 0.0506], ["S", 0.6862, 0.9391, 0.9898], ["S", 0.6848, 0.9369, 0.1124], ["Dy", 0.6159, 0.751, 0.5846], ["O", 0.9075, 0.423, 0.8438], ["Al", 0.5942, 0.5141, 0.4553], ["O", 0.2621, 0.2705, 0.5951], ["O", 0.0934, 0.9697, 0.6271], ["O", 0.6125, 0.8364, 0.8852], ["Dy", 0.4761, 0.2215, 0.8059], ["O", 0.429, 0.3752, 0.8598], ["O", 0.1775, 0.4945, 0.6523], ["O", 0.5323, 0.0968, 0.7438], ["Dy", 0.1567, 0.0549, 0.5472], ["Dy", 0.823, 0.9332, 0.8356], ["Al", 0.839, 0.0924, 0.6453], ["O", 0.5418, 0.2898, 0.2829], ["Dy", 0.1179, 0.8888, 0.7949], ["O", 0.9597, 0.9379, 0.7647], ["Dy", 0.4075, 0.9444, 0.5847], ["Dy", 0.7065, 0.0771, 0.4274], ["Dy", 0.4763, 0.4886, 0.7138], ["Dy", 0.5005, 0.6187, 0.8533], ["O", 0.6931, 0.3384, 0.5892], ["Al", 0.1106, 0.8226, 0.638], ["Al", 0.3367, 0.8287, 0.4377], ["O", 0.9095, 0.8293, 0.2822], ["O", 0.2965, 0.885, 0.211], ["O", 0.8777, 0.2106, 0.5913], ["O", 0.7377, 0.0932, 0.6987], ["O", 0.9292, 0.6829, 0.6376], ["Dy", 0.0612, 0.3064, 0.7342], ["O", 0.2431, 0.0402, 0.2795], ["Dy", 0.5885, 0.8255, 0.7123], ["Al", 0.7, 0.1097, 0.766], ["Al", 0.328, 0.6633, 0.6378], ["Al", 0.4017, 0.6365, 0.4976], ["O", 0.9406, 0.567, 0.4765], ["Dy", 0.4525, 0.7085, 0.3428], ["O", 0.0735, 0.9461, 0.3702], ["O", 0.056, 0.1706, 0.5224], ["O", 0.9256, 0.264, 0.4417], ["O", 0.9038, 0.6339, 0.3729], ["Dy", 0.7921, 0.4276, 0.4158], ["O", 0.2007, 0.0309, 0.463], ["O", 0.8593, 0.384, 0.7229], ["Dy", 0.7606, 0.7108, 0.3397], ["Al", 0.2885, 0.7941, 0.2683], ["O", 0.8835, 0.1827, 0.792], ["Al", 0.285, 0.659, 0.7865], ["O", 0.3614, 0.682, 0.4318], ["Al", 0.1944, 0.1021, 0.4019], ["Al", 0.7077, 0.8139, 0.4519], ["O", 0.3893, 0.6986, 0.5683], ["O", 0.1164, 0.5336, 0.7627], ["O", 0.6391, 0.9331, 0.7876], ["O", 0.2012, 0.7438, 0.6111], ["O", 0.9827, 0.4906, 0.5784], ["O", 0.0323, 0.8017, 0.5336], ["O", 0.5854, 0.7939, 0.4994], ["O", 0.4857, 0.3281, 0.6626], ["O", 0.4359, 0.8905, 0.3092], ["Al", 0.3473, 0.9456, 0.7185], ["Al", 0.8339, 0.2456, 0.8491], ["O", 0.3011, 0.4781, 0.3554], ["O", 0.7567, 0.6857, 0.4599], ["Al", 0.9406, 0.4949, 0.7814], ["O", 0.6195, 0.0664, 0.6057], ["Dy", 0.2485, 0.1613, 0.677], ["O", 0.5578, 0.6114, 0.3038], ["Dy", 0.4551, 0.1433, 0.4682], ["O", 0.716, 0.701, 0.8289], ["O", 0.656, 0.1465, 0.4986], ["Al", 0.9918, 0.152, 0.46], ["Dy", 0.1555, 0.4264, 0.2929], ["Dy", 0.4419, 0.3925, 0.3296], ["O", 0.4691, 0.9867, 0.4126], ["O", 0.0509, 0.4861, 0.3561], ["O", 0.4787, 0.6395, 0.6528], ["O", 0.8539, 0.9816, 0.4532], ["O", 0.2928, 0.0754, 0.7551], ["O", 0.6508, 0.1633, 0.8324], ["O", 0.2394, 0.2884, 0.2768], ["O", 0.7033, 0.6903, 0.721], ["O", 0.9196, 0.6444, 0.7763], ["O", 0.4453, 0.5056, 0.4815], ["O", 0.6571, 0.8186, 0.3863], ["Dy", 0.9976, 0.5321, 0.6614], ["Dy", 0.4805, 0.1003, 0.3339], ["O", 0.4041, 0.8247, 0.6771], ["O", 0.1315, 0.2186, 0.4135], ["O", 0.1432, 0.8345, 0.7059], ["O", 0.6031, 0.4381, 0.7717], ["Dy", 0.9058, 0.8523, 0.688], ["O", 0.8555, 0.1289, 0.8918], ["O", 0.2619, 0.3229, 0.7324], ["Al", 0.745, 0.6147, 0.7774], ["O", 0.0217, 0.9357, 0.8662], ["Dy", 0.4875, 0.3566, 0.5769], ["O", 0.3752, 0.0445, 0.656], ["O", 0.319, 0.8353, 0.7785], ["O", 0.7635, 0.9045, 0.6416], ["O", 0.3902, 0.1294, 0.5489], ["Dy", 0.8322, 0.5681, 0.5541], ["O", 0.373, 0.1885, 0.3829], ["O", 0.6194, 0.3818, 0.4836], ["O", 0.1333, 0.7654, 0.3021], ["Dy", 0.1368, 0.6573, 0.5282], ["O", 0.6806, 0.2207, 0.377], ["O", 0.1674, 0.7528, 0.4117], ["O", 0.4301, 0.6361, 0.7653], ["O", 0.6177, 0.4842, 0.3886], ["Al", 0.0781, 0.8982, 0.3037], ["O", 0.6476, 0.5821, 0.572], ["Dy", 0.611, 0.2129, 0.669], ["Dy", 0.1588, 0.4372, 0.4234], ["O", 0.0131, 0.1567, 0.6698], ["O", 0.2828, 0.632, 0.2698], ["Dy", 0.0032, 0.7961, 0.4473], ["O", 0.3275, 0.8685, 0.503], ["O", 0.3428, 0.0217, 0.8608], ["O", 0.2054, 0.5025, 0.5069], ["Dy", 0.4811, 0.9112, 0.8497], ["Al", 0.0679, 0.654, 0.3569], ["Al", 0.7269, 0.2065, 0.5622], ["Dy", 0.1084, 0.3434, 0.5782], ["O", 0.3338, 0.6767, 0.8533], ["H", 0.226, 0.1945, 0.2695], ["H", 0.2681, 0.0142, 0.2461], ["H", 0.555, 0.3053, 0.2458], ["H", 0.3668, 0.9014, 0.1853], ["H", 0.3081, 0.0348, 0.894], ["H", 0.3574, 0.3233, 0.8857], ["H", 0.0474, 0.9369, 0.9024], ["H", 0.7882, 0.0799, 0.9194]]}, "definitions": "The barrier for holes is the channel's valence edge less the insulator's, and that for electrons is the insulator's conduction edge less the channel's. By our own rule, the glass's valence edge passes over one filled level for every 20 anions, which in oxides usually puts it 0.2 to 0.7 eV under the highest, and with nitrogen can put it further. Its conduction edge passes over up to as many empty levels that are spread over fewer than ten atoms.", "run_times": ["r²SCAN and HSE06 on the channel in our DFT code, 2 runs (3 to 12 atoms): 22 to 28 s each on 16 vCPUs (AMD EPYC, Intel Xeon).", "melt, quench and vibrations of the glass with PET-MAD, 6 runs (105 atoms): 849 to 992 s each on 4 vCPUs (Intel Xeon).", "r²SCAN relaxation of the glass in our DFT code, 6 runs (105 atoms): 105 to 225 s each on 16 vCPUs (AMD EPYC).", "levels of the glass in our DFT code, once with HSE06 and twice with dielectric-dependent PBE0, 6 runs (105 atoms): 198 to 584 s each on 16 vCPUs (AMD EPYC, Intel Xeon).", "melt and quench of the film with PET-MAD, 16 runs (132 atoms): 910 to 2,129 s each on 4 vCPUs (AMD EPYC, Intel Xeon).", "relaxation of the sheet on the film with PET-MAD and D3, 16 runs (168 atoms): 279 to 630 s each on 4 vCPUs (AMD EPYC, Intel Xeon).", "r²SCAN+rVV10 relaxation of the stack in our DFT code, 16 runs (168 atoms): 64 to 217 s each on 16 vCPUs (AMD EPYC, Intel Xeon)."]}